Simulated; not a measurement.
{"formula": "Sr2AuGa3Ge4", "space_group": "P-4m2", "property": "optical response and colour of a metal", "method": {"name": "r²SCAN", "program": "dft", "known_error": "In our tests on 21 metals, its reflectance near 633 nm missed the measured one by 4 percentage points in the median, but by 19 to 28 in copper, TiN and AuAl₂, and in an earlier test by 38 in VN."}, "notes": ["The spectrum is that of independent particles, without local fields or spin–orbit coupling. The free electrons' damping isn't calculated, but taken as 0.1 eV. The transitions between bands are smeared by 0.1 eV, and their lifetimes, which would smooth peaks and dips, are left out.", "A reflectance is a flat surface's at normal incidence, and the colour is that of its mirror reflection in daylight. They and ε are means over polarisations. The film is free-standing and has that mean ε, and the sunlight is AM1.5G. The sphere is far smaller than the wavelength, and a value for a range is a mean over photon energy.", "The lowest plasmon is taken as the first energy at which ε₁ rises through zero with an ε₂ under 2, or under 5 if that zero is sharp. The strongest peak of energy loss can lie far higher. Over 8 eV ε₁ often grazes zero, so the plasmon can be many eV wide, and another zero could have counted. Its energy hasn't been tested against measurement."], "structure": {"cell": {"a": 4.625, "c": 10.105}, "sites": [["Sr", "2g", 0, 0.5, 0.2454], ["Au", "1a", 0, 0, 0], ["Ga", "1b", 0.5, 0.5, 0], ["Ga", "2g", 0, 0.5, 0.6223], ["Ge", "1c", 0.5, 0.5, 0.5], ["Ge", "1d", 0, 0, 0.5], ["Ge", "2g", 0, 0.5, 0.8704]], "relaxed_in": "r²SCAN", "starting_structure": "a calculated one from the Alexandria database"}, "values": {"unscreened_plasma_energy_of_free_electrons_eV": 5.24, "least_unscreened_plasma_energy_over_polarisations_eV": 1.71, "polarisation_of_plasmon_and_onset": "across c", "lowest_plasmon_eV": 13.4, "interband_onset_eV": null, "reflectance_percent": {"450 nm": 55, "550 nm": 55, "633 nm": 55, "650 nm": 55}, "permittivity_at_633_nm": {"ε1": 3.3, "ε2": 23}, "interband_ε2": {"0.5 eV": 50, "0.75 eV": 36, "1 eV": 16, "1.25 eV": 11, "1.5 eV": 15, "2 eV": 23, "3 eV": 18, "5 eV": 6.2}, "colour_CIELAB": {"L*": 79, "a*": -1, "b*": -1, "C*": 1}, "sunlight_absorbed_by_an_opaque_piece_percent": 39, "daylight_through_a_10_nm_film_percent": 20, "width_of_hyperbolic_range_eV": 0.36, "absorption_of_a_small_sphere_in_water_um2_per_um3": {"400 to 700 nm": 13, "700 to 1350 nm": 5.0}, "mean_interband_ε2_from_800_to_2500_nm": 23}, "ground_state": {"method": "r²SCAN", "program": "dft", "energy_above_hull_meV_per_atom": 87, "magnetic_order": "none"}, "notes_on_the_results": {"notes": ["The free electrons' plasma energy is 5.24 eV (6.3 across c and 1.7 along c). The plasmon is given for light polarised across c, where the crystal conducts best. With the transitions between bands, the lowest plasmon lies at 13.40 eV, where that polarisation's ε₁ rises through zero and ε₂, with the free electrons' part, is 0.40.", "Up to 8 eV, the mean ε₂ of the transitions between bands has a local peak of 23 at 2.0 eV. For light polarised across c, the ε₂ of the transitions between bands is already over 1 at 0.3 eV, the lowest energy that is looked at, so no onset is given. A clear window, in which it stays under 1 just above the plasmon, is looked for only where the plasmon lies under 5 eV.", "At 633 nm, by axis, ε is −1.7 + 19i across c and 13 + 31i along c. Depending on the polarisation, it reflects 54% across c and 57% along c, a contrast of 2 points by the unrounded values.", "The absorption of a small sphere of it in water has no strong, clear peak between 0.5 and 5 eV, but rises to 78 μm² per μm³ by 5 eV. The sphere's plasmon needs ε₁ near −3.5 and a small ε₂.", "From 1.02 eV to 1.38 eV the crystal is hyperbolic: ε₁ is negative for one polarisation and positive for another, and in both larger in size than ε₂. The loss matters least at 1.20 eV, where ε is −26 + 14i across c and 19 + 10i along c. Its lower end is set by the positive ε₁, and just beyond it ε is 13 + 13i along c. Its upper end is set by the negative ε₁, and just beyond it ε is −12 + 13i across c."]}, "run_times": {"this_property": ["r²SCAN single point with independent-particle optics (10 atoms, 294 k-points, 147-point k-mesh for the optics, 141 bands, k·p interpolation between the k-points): 98 s on 4 vCPUs (Intel Xeon)."]}}